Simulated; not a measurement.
{"formula": "InGa3P4", "space_group": "P-43m", "property": "large polarons", "method": {"name": "r²SCAN, by Fröhlich's model and Feynman's solution of it, from the band masses, the Born charges and the vibrations at Γ", "program": "dft", "known_error": "In our tests on six simple semiconductors and halides, the electrons' coupling lay within 20% of the value that follows from measurements in five (listed by Devreese, arXiv:cond-mat/0004497) and was half of it in CuCl (whose measured phonon we took from memory), and holes, edges of d or f bands and compounds of Pb, Bi or Po weren't tested."}, "notes": ["Spin–orbit coupling is left out. Where the edge is made of the p, d or f levels of In, it can change a mass severalfold, and the other values change with the mass.", "Masses are in electron masses, at the polar phonons' energy from each band edge, and α is the Fröhlich coupling. The model leaves out short-range forces, which can trap a carrier whatever its α.", "The remaining notes are on the crystal's structure and ground state.", "The gap in r²SCAN is typically 20 to 30% too narrow, by our tests."], "structure": {"cell": {"a": 5.566}, "sites": [["In", "1a", 0, 0, 0], ["Ga", "3c", 0, 0.5, 0.5], ["P", "4e", 0.2602, 0.2602, 0.2602]], "relaxed_in": "r²SCAN", "starting_structure": "an ordered model of a disordered alloy, made by putting other elements into a structure from the Materials Project or the Crystallography Open Database and relaxing it with the learned potential PET-OMat"}, "values": {"electron_frohlich_coupling": 0.143, "electron_polaron_binding_meV": 6.6, "electron_polaron_mass_m_e": 0.17, "hole_frohlich_coupling": 0.251, "hole_polaron_binding_meV": 12, "hole_polaron_mass_m_e": 0.52, "mean_longitudinal_polar_phonon_meV": 46}, "ground_state": {"method": "r²SCAN", "program": "dft", "energy_above_hull_meV_per_atom": 25, "magnetic_order": "none"}, "notes_on_the_results": {"notes": ["ε∞ is 9.54 and ε₀ is 11.9, and 1/ε∞ − 1/ε₀, as a mean over directions, is 0.0207. The longitudinal polar modes that screen most lie at about 47 meV.", "Electrons, at Γ: the conductivity mass is 0.16, and α uses ⟨√m⟩² = 0.16. Summed over the polar modes, α is 0.14, and with a mean phonon of 46 meV the length √(ħ/2mω) is 22.6 Å. The polaron is bound by 6.6 meV, and its mass is 0.17.", "Holes, at Γ: the conductivity mass is 0.50, and α uses ⟨√m⟩² = 0.50, over 3 bands. Summed over the polar modes, α is 0.25, and with a mean phonon of 46 meV the length √(ħ/2mω) is 12.9 Å. The polaron is bound by 11.7 meV, and its mass is 0.52. With the band's anisotropy, the coupling is taken to add to the polaron's mass as α = 0.28 would in a round band. By direction and band, the masses run from about 0.090 to 2.3 or more, so one mass stands for them only roughly."]}, "run_times": {"this_property": ["r²SCAN DFPT Γ-point phonons, permittivity and Born charges with their ground state (8 atoms, 5×5×5 k-mesh, 7×7×7 k-mesh for the density and further k-points of its own for the field's response): 20 s on 16 vCPUs (AMD EPYC).", "r²SCAN single point with band energies, 4 runs (8 atoms, 54 k-points): from 5 s (bands at 6 k-points) to 14 s (bands at 49 k-points) on 4 vCPUs (AMD EPYC), summing to 31 s.", "Together these used 7.4 vCPU-minutes."]}}